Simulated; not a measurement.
{"title": "SiHCl* → Si* + HCl(g), bridging the two atoms of one dimer (Ge and Ge) on Si(001)-2×1, with its top layer of Ge", "sort": "elimination from an adsorbed fragment", "process": "epitaxy on Si from the vapour, or its doping, pretreatment or contamination", "equation": "SiHCl* → Si* + HCl(g)", "surface": "Si(001)-2×1, with its top layer of Ge: rows of dimers, eight to a cell. It is clean but for the reacting site. The site is the two atoms of one dimer (Ge and Ge), which the group bridges. In the equation, * marks a group on the surface.", "series": [{"series": "elimination from an adsorbed fragment, as the reaction changes (crystal: Si; face: (001)-2×1; cover of the other sites: none; top layers: with its top layer of Ge; bridging the two atoms of one dimer (Ge and Ge))", "what_changes": "the reaction", "here": "SiHCl* → Si* + HCl(g)"}, {"series": "elimination from an adsorbed fragment, as the top layers change (reaction: SiHCl* → Si* + HCl(g); crystal: Si; face: (001)-2×1; cover of the other sites: none; site: the two atoms of one dimer, bridged)", "what_changes": "the top layers", "here": "with its top layer of Ge, bridging the two atoms of one dimer (Ge and Ge)"}, {"series": "elimination from an adsorbed fragment, as the cover of the other sites changes (reaction: SiHCl* → Si* + HCl(g); crystal: Si; face: (001)-2×1; top layers: with its top layer of Ge; bridging the two atoms of one dimer (Ge and Ge))", "what_changes": "the cover of the other sites", "here": "none"}, {"series": "elimination from an adsorbed fragment, as the site changes (reaction: SiHCl* → Si* + HCl(g); crystal: Si; face: (001)-2×1; cover of the other sites: none; top layers: with its top layer of Ge)", "what_changes": "the site", "here": "bridging the two atoms of one dimer (Ge and Ge)"}], "method": {"slab": "The slab has 7 atomic layers, and was built at the bulk's r²SCAN+rVV10 lattice constants. Its lowest two layers are held, as is the underside's ending of H. The top's reconstruction and cover were chosen, and weren't tested against others. For this record DFT relaxed all but the 64 held atoms of the slab's 147 (Ge₁₆Si₉₇H₃₃Cl), in a periodic cell of 15.37 by 15.37 Å at 90° (2.36 nm²) that is 25 Å high.", "dft": "Plane-wave PAW DFT in our DFT code, with a cutoff of 510 eV (around which the plane waves fade out), the single k-point (0.25, 0.25), Gaussian smearing of 0.02 eV and a dipole correction. Each gas is one molecule in a box, at the same cutoff. Structures were converged on r²SCAN+rVV10's own forces, to 0.03 eV/Å unless a doubt says otherwise, by our optimiser, in which a learned potential only chooses the next point. Each energy is then a single point with a search for lower electronic states, magnetic ones included. The values in HSE06-D3(BJ), rev-vdW-DF2 and RPBE are such single points on r²SCAN+rVV10's structures, and not those methods' own minima or saddles. RPBE has no dispersion term, so can put a state that dispersion binds, as it does a large adsorbed molecule, far too high.", "search": "Paths were searched with the potential PET-MAD (PET-MAD-S 1.6, learned from r²SCAN without spin), with D3(BJ) added. From 1 choice of reacting atoms it relaxed 102 poses with the bonds half made, tried to climb from 8 of them to saddles, and drove the bonds from 26 other starts, and found 2 paths, repeats included. One of the lowest paths was then tried in DFT. Each saddle has a negative curvature in DFT, and was followed down on both sides. A lower path, or another reaction altogether, may exist.", "zero_point_terms": "They are harmonic, from the vibrations of 5 atoms at and around the reacting bonds, with all the others held. Each is for r²SCAN+rVV10's own states, and needn't suit a method whose value is between others."}, "known_errors": ["This sort of step hasn't been checked against measurements. Where 17 of our saddles' energies from the gas were set against experiments, mostly for small molecules on silicon and metals, r²SCAN+rVV10 was off by 0.38 eV on average (70% of their mean size), and too low in 16. On the same structures the error was 0.30 eV (55%) in rev-vdW-DF2, 0.28 eV (51%) in RPBE.", "In 94 random steps of this kind, a second search with two to four times the tries found a path more than 0.1 eV lower, or one with no barrier, in 6, where barriers averaged 1.0 eV. Six slower ones hadn't ended, and neither search can find a mechanism that wasn't among its routes.", "On our structures, mostly of non-metals, VASP's single points repeated 133 of r²SCAN+rVV10's barriers to 0.008 eV on average (1% of their mean size), and 159 reaction energies to 0.012 eV (1%). A finer k-mesh moved such values by under 0.01 eV on average (under 1%), and by 0.17 eV at most.", "Energies are electronic ones, extrapolated to no smearing, with no zero-point, thermal or entropy terms and no spin–orbit coupling. They hold for this slab and coverage, and the slab's size wasn't varied for this case."], "reacting_bonds": {"site_and_mechanism": "the group's Cl leaves with one of its own H atoms", "bonds_to_form": ["Cl146–H147"], "bonds_to_break": ["Si145–Cl146", "Si145–H147"]}, "outcome": "Two saddles were found on the path. The path's largest rise is from the surface before the step to the products apart.", "values": [{"quantity": "barrier", "definition": "The energy of saddle 2 less that of the surface before the step. It's the path's largest rise from a minimum to a later saddle.", "eV": {"r²SCAN+rVV10": 2.22, "HSE06-D3(BJ)": 2.21, "rev-vdW-DF2": 2.05, "RPBE": 2.1}, "agreement": "The slab's 3 methods with dispersion span 0.17 eV, or 8% of r²SCAN+rVV10's value.", "zero_point_term_to_add_eV": {"r²SCAN+rVV10": -0.06}}, {"quantity": "reverse barrier, out of an earlier well", "definition": "The energy of saddle 1 less that of intermediate 2. It's the largest such rise on the way back from the path's end. Intermediate 2 comes before the step's own change is complete, and from the path's end back to it the largest rise is only 0.22 eV in r²SCAN+rVV10.", "eV": {"r²SCAN+rVV10": 0.63, "HSE06-D3(BJ)": 0.68, "rev-vdW-DF2": 0.6, "RPBE": 0.6}, "agreement": "The slab's 3 methods with dispersion span 0.08 eV, or 13% of r²SCAN+rVV10's value.", "zero_point_term_to_add_eV": {"r²SCAN+rVV10": -0.02}}, {"quantity": "largest rise", "definition": "Each method's own largest rise from one state to a later one, between the reactants and the products, among the states that it calculated. In r²SCAN+rVV10 it's from the surface before the step to the products apart.", "eV": {"r²SCAN+rVV10": 2.35, "HSE06-D3(BJ)": 2.27, "rev-vdW-DF2": 2.05, "RPBE": 2.1}, "agreement": "The slab's 3 methods with dispersion span 0.30 eV, or 13% of r²SCAN+rVV10's value.", "zero_point_term_to_add_eV": {"r²SCAN+rVV10": -0.08}}, {"quantity": "reaction energy", "definition": "The energy of the products apart less that of the surface before the step. It's negative where the step releases energy. The surface after was relaxed from this path's end, and may not be in its lowest form.", "eV": {"r²SCAN+rVV10": 2.35, "HSE06-D3(BJ)": 2.27, "rev-vdW-DF2": 1.99, "RPBE": 1.75}, "agreement": "The slab's 3 methods with dispersion agree on the sign, and span 0.36 eV, or 15% of r²SCAN+rVV10's value. RPBE, without dispersion, has the same sign as r²SCAN+rVV10.", "zero_point_term_to_add_eV": {"r²SCAN+rVV10": -0.08}}, {"quantity": "reaction energy before anything leaves", "definition": "The energy of the path's end less that of the surface before the step.", "eV": {"r²SCAN+rVV10": 2.0, "HSE06-D3(BJ)": 1.89, "rev-vdW-DF2": 1.66, "RPBE": 1.76}, "agreement": "The slab's 3 methods with dispersion agree on the sign, and span 0.34 eV, or 17% of r²SCAN+rVV10's value. RPBE, without dispersion, has the same sign as r²SCAN+rVV10.", "zero_point_term_to_add_eV": {"r²SCAN+rVV10": -0.05}}, {"quantity": "desorption energy of what leaves", "definition": "The energy of the products apart less that of the path's end. It includes the surface's relaxation afterwards, and no barrier to it was searched for.", "eV": {"r²SCAN+rVV10": 0.35, "HSE06-D3(BJ)": 0.38, "rev-vdW-DF2": 0.33, "RPBE": -0.01}, "agreement": "The slab's 3 methods with dispersion agree on the sign, and span 0.05 eV, or 14% of r²SCAN+rVV10's value.", "zero_point_term_to_add_eV": {"r²SCAN+rVV10": -0.03}}], "rate_constants": {"about": "log₁₀ of rates in s⁻¹ over one saddle at one site, by harmonic transition-state theory. Each takes its method's energies, and r²SCAN+rVV10's quantum vibrations of the atoms that the zero-point terms cover, with those under 50 cm⁻¹ raised to that. The spread is that of the methods with dispersion. It isn't the whole error, since tunnelling, other paths, anharmonic motion and the other atoms' entropy are left out. None is given where a barrier is too low for the theory, or from a molecule that the method binds by under 3kT. They haven't been checked against measurements, and aren't rates of growth or etching.", "tables": [{"of": "From the surface before the step over saddle 2. The products lie above this saddle, so the whole step can be far slower.", "rates": [{"celsius": 400, "log10_per_second": {"r²SCAN+rVV10": -3.0, "HSE06-D3(BJ)": -2.9, "rev-vdW-DF2": -1.7, "RPBE": -2.1}, "spread_in_decades": 1.3}, {"celsius": 600, "log10_per_second": {"r²SCAN+rVV10": 0.8, "HSE06-D3(BJ)": 0.8, "rev-vdW-DF2": 1.8, "RPBE": 1.5}, "spread_in_decades": 1.0}, {"celsius": 800, "log10_per_second": {"r²SCAN+rVV10": 3.2, "HSE06-D3(BJ)": 3.2, "rev-vdW-DF2": 4.0, "RPBE": 3.7}, "spread_in_decades": 0.8}, {"celsius": 1000, "log10_per_second": {"r²SCAN+rVV10": 4.8, "HSE06-D3(BJ)": 4.8, "rev-vdW-DF2": 5.5, "RPBE": 5.3}, "spread_in_decades": 0.7}]}, {"of": "Backwards from intermediate 2 over saddle 1.", "rates": [{"celsius": 400, "log10_per_second": {"r²SCAN+rVV10": 8.1, "HSE06-D3(BJ)": 7.7, "rev-vdW-DF2": 8.3, "RPBE": 8.3}, "spread_in_decades": 0.6}, {"celsius": 600, "log10_per_second": {"r²SCAN+rVV10": 9.2, "HSE06-D3(BJ)": 8.8, "rev-vdW-DF2": 9.3, "RPBE": 9.3}, "spread_in_decades": 0.5}, {"celsius": 800, "log10_per_second": {"r²SCAN+rVV10": 9.8, "HSE06-D3(BJ)": 9.6, "rev-vdW-DF2": 10.0, "RPBE": 10.0}, "spread_in_decades": 0.4}, {"celsius": 1000, "log10_per_second": {"r²SCAN+rVV10": 10.3, "HSE06-D3(BJ)": 10.1, "rev-vdW-DF2": 10.4, "RPBE": 10.4}, "spread_in_decades": 0.3}]}]}, "notes": ["Where two minima follow each other on the path, the saddle between them wasn't located. They can differ in conformation or in bonding."], "states": {"about": "All of these are r²SCAN+rVV10's, unless a key names another method. An atom's number is its place in the cell, and a bonded neighbour is any atom within about 1.3 times the sum of the covalent radii, which at a saddle can be a mere contact. Energies count from the surface before the step, with any arriving gas far away. An imaginary wavenumber is from DFT's curvature along a direction that the optimiser's model gave, so its size is a lower limit. Stiff vibrations are the harmonic ones above 1300 cm⁻¹, of the atoms around the reacting bonds alone. Bader's charges are left out where their basins were doubtful, and on a slab with covalent bonds between like atoms, where their signs can mislead. Löwdin's are on another scale, and are too positive by the electrons that their orbitals miss, as their mean shows. Atoms' moments are Hirshfeld's. A slab's gap and edges are those of the whole thin slab at its k-points, surface states and underside included, so they aren't the material's own. Those points omit Γ, so they can overstate even the slab's gap, and serve only to compare states. Where a molecule has no bound empty level, its LUMO is a state of its box. The dipole is the whole cell's, and is positive where its positive end is on top.", "in_order": [{"state": "the surface before the step", "is": "a minimum", "energy_eV": 0.0, "lengths_Å": {"Cl146–H147": 2.91, "Si145–Cl146": 2.05, "Si145–H147": 1.48}, "stiff_vibrations_per_cm": [2204], "bonded_neighbours_Å": {"Si145": "H147 1.48, Cl146 2.05, Ge12 2.32, Ge11 2.35", "Cl146": "Si145 2.05", "H147": "Si145 1.48"}, "loewdin_charges_e": {"Si145": 0.62, "Cl146": -0.2, "H147": -0.05, "mean of all atoms": 0.04}, "gap_eV": {"r²SCAN+rVV10": 0.74, "HSE06-D3(BJ)": 1.09}, "band_edges_from_the_vacuum_eV": {"r²SCAN+rVV10": {"highest_filled": -5.18, "lowest_empty": -4.44}, "HSE06-D3(BJ)": {"highest_filled": -5.29, "lowest_empty": -4.2}}, "dipole_e_Å": -0.06}, {"state": "the path's start", "is": "a minimum", "energy_eV": 0.0, "lengths_Å": {"Cl146–H147": 2.91, "Si145–Cl146": 2.05, "Si145–H147": 1.48}}, {"state": "saddle 1", "is": "a saddle", "energy_eV": 1.14, "lengths_Å": {"Cl146–H147": 3.73, "Si145–Cl146": 2.91, "Si145–H147": 1.51}, "angles_deg": {"Si145–Cl146–H147": 22, "Si145–H147–Cl146": 47}, "imaginary_wavenumber_per_cm": 196, "stiff_vibrations_per_cm": [2076], "bonded_neighbours_Å": {"Si145": "H147 1.51, Ge11 2.31, Ge12 2.43", "Cl146": "Ge15 2.32", "H147": "Si145 1.51"}, "loewdin_charges_e": {"Si145": 0.39, "Cl146": -0.23, "H147": -0.04, "mean of all atoms": 0.04}, "gap_eV": {"r²SCAN+rVV10": 0.7, "HSE06-D3(BJ)": 1.03}, "dipole_e_Å": -0.1, "other_bonds_since_the_reactants": "Ge15–Cl146 formed"}, {"state": "intermediate 1", "is": "a minimum", "energy_eV": 0.55, "lengths_Å": {"Cl146–H147": 5.96, "Si145–Cl146": 4.64, "Si145–H147": 1.51}, "other_bonds_since_the_reactants": "Ge15–Cl146 formed"}, {"state": "intermediate 2", "is": "a minimum", "energy_eV": 0.51, "lengths_Å": {"Cl146–H147": 3.12, "Si145–Cl146": 4.34, "Si145–H147": 1.51}, "stiff_vibrations_per_cm": [2089], "bonded_neighbours_Å": {"Si145": "H147 1.51, Ge11 2.32, Ge12 2.35", "Cl146": "Ge15 2.21", "H147": "Si145 1.51"}, "loewdin_charges_e": {"Si145": 0.16, "Cl146": -0.29, "H147": -0.05, "mean of all atoms": 0.04}, "gap_eV": {"r²SCAN+rVV10": 0.68, "HSE06-D3(BJ)": 0.97}, "dipole_e_Å": -0.3, "other_bonds_since_the_reactants": "Ge15–Cl146 formed"}, {"state": "saddle 2", "is": "a saddle", "energy_eV": 2.22, "lengths_Å": {"Cl146–H147": 1.32, "Si145–Cl146": 4.0, "Si145–H147": 2.68}, "angles_deg": {"Si145–Cl146–H147": 2, "Si145–H147–Cl146": 177}, "imaginary_wavenumber_per_cm": 121, "stiff_vibrations_per_cm": [2291], "bonded_neighbours_Å": {"Si145": "Ge11 2.37, Ge12 2.39", "Cl146": "H147 1.32, Ge15 2.77", "H147": "Cl146 1.32"}, "loewdin_charges_e": {"Si145": 0.0, "Cl146": -0.07, "H147": 0.24, "mean of all atoms": 0.04}, "moments_muB": {"cell": 0.0, "Si145": -0.41, "Ge11": 0.16, "Ge12": 0.16}, "gap_eV": {"r²SCAN+rVV10": 0.47, "HSE06-D3(BJ)": 0.76}, "dipole_e_Å": -0.09, "other_bonds_since_the_reactants": "Ge15–Cl146 formed"}, {"state": "the path's end", "is": "a minimum", "energy_eV": 2.0, "lengths_Å": {"Cl146–H147": 1.31, "Si145–Cl146": 4.89, "Si145–H147": 3.71}, "stiff_vibrations_per_cm": [2469], "bonded_neighbours_Å": {"Si145": "Ge12 2.32, Ge11 2.39", "Cl146": "H147 1.31", "H147": "Cl146 1.31"}, "loewdin_charges_e": {"Si145": 0.17, "Cl146": -0.08, "H147": 0.25, "mean of all atoms": 0.04}, "gap_eV": {"r²SCAN+rVV10": 0.74, "HSE06-D3(BJ)": 1.1}, "dipole_e_Å": 0.0}, {"state": "the surface after the step", "is": "a minimum", "bonded_neighbours_Å": {"Si145": "Ge12 2.33, Ge11 2.37"}, "loewdin_charges_e": {"Si145": 0.17, "mean of all atoms": 0.04}, "gap_eV": {"r²SCAN+rVV10": 0.7, "HSE06-D3(BJ)": 1.03}, "band_edges_from_the_vacuum_eV": {"r²SCAN+rVV10": {"highest_filled": -5.1, "lowest_empty": -4.41}, "HSE06-D3(BJ)": {"highest_filled": -5.19, "lowest_empty": -4.16}}, "dipole_e_Å": -0.05}, {"state": "the leaving gas", "is": "a molecule of HCl", "lengths_Å": {"Cl146–H147": 1.28}, "stiff_vibrations_per_cm": [2971], "bonded_neighbours_Å": {"Cl146": "H147 1.28", "H147": "Cl146 1.28"}, "loewdin_charges_e": {"Cl146": -0.19, "H147": 0.28, "mean of all atoms": 0.05}, "homo_lumo_gap_eV": {"r²SCAN+rVV10": 7.77, "HSE06-D3(BJ)": 8.29}}]}, "structures": {"about": "Positions in Å of the reacting groups and the atoms that hold them, with the vacuum along +z. The slab is periodic in its plane, so two bonded atoms may be printed a cell apart. The minima and saddles are r²SCAN+rVV10's.", "the path's start": "Ge11 8.23 7.68 15.03; Ge12 11.01 7.69 14.93; Ge15 8.71 11.58 14.67; Si145 9.70 7.59 16.85; Cl146 9.60 9.17 18.16; H147 9.63 6.31 17.60", "saddle 1": "Ge11 8.21 7.70 14.86; Ge12 10.85 7.76 14.82; Ge15 8.61 11.45 14.95; Si145 9.44 8.21 16.74; Cl146 8.01 10.72 17.07; H147 9.27 7.32 17.95", "saddle 2": "Ge11 8.28 7.71 15.02; Ge12 11.01 7.71 14.97; Ge15 8.65 11.56 14.73; Si145 9.66 7.46 16.93; Cl146 7.63 10.89 17.22; H147 8.27 9.73 17.09", "the path's end": "Ge11 8.15 7.72 15.12; Ge12 11.01 7.71 15.00; Ge15 8.65 11.57 14.72; Si145 9.69 6.59 16.56; Cl146 7.36 10.85 17.15; H147 7.55 9.60 16.77"}, "run_times": ["relaxations with the learned potential PET-MAD and D3(BJ) (147 atoms): 70 s on 8 vCPUs (AMD EPYC).", "r²SCAN+rVV10 relaxation in our DFT code, with the learned potential PET-MAD choosing the steps, 3 runs (145 to 147 atoms): 54 to 170 s each on 16 vCPUs (AMD EPYC).", "r²SCAN+rVV10 single point in our DFT code, with a search for lower electronic states, 10 runs (145 to 147 atoms): 118 to 459 s each on 16 vCPUs (AMD EPYC).", "search for the step's paths with the learned potential PET-MAD and D3(BJ) (147 atoms): 6,296 s on 16 vCPUs (AMD EPYC).", "r²SCAN+rVV10 search for saddles and their ends in our DFT code, with the learned potential PET-MAD choosing the steps (147 atoms): 2,849 s on 16 vCPUs (AMD EPYC).", "r²SCAN+rVV10 relaxation of a molecule in our DFT code, with the learned potential PET-MAD choosing the steps (2 atoms): 16 s on 8 vCPUs (AMD EPYC).", "r²SCAN+rVV10 single point of a molecule in our DFT code, with a search for lower electronic states (2 atoms): 46 s on 8 vCPUs (Intel Xeon).", "rev-vdW-DF2 single point of a molecule in our DFT code, with a search for lower electronic states (2 atoms): 15 s on 8 vCPUs (Intel Xeon).", "RPBE single point of a molecule in our DFT code, with a search for lower electronic states (2 atoms): 21 s on 8 vCPUs (Intel Xeon).", "HSE06-D3(BJ) single point of a molecule in our DFT code, with a search for lower electronic states (2 atoms): 15 s on 8 vCPUs (Intel Xeon).", "rev-vdW-DF2 single point in our DFT code, with a search for lower electronic states, 2 runs (147 atoms): 86 to 296 s each on 16 vCPUs (AMD EPYC, Intel Xeon).", "RPBE single point in our DFT code, with a search for lower electronic states, 2 runs (147 atoms): 78 to 390 s each on 16 vCPUs (AMD EPYC, Intel Xeon).", "HSE06-D3(BJ) single point in our DFT code, with a search for lower electronic states (147 atoms): 26 s on one H200.", "rev-vdW-DF2 single points on 4 structures in our DFT code, with a search for lower electronic states (147 atoms): 366 s on 16 vCPUs (AMD EPYC).", "RPBE single points on 4 structures in our DFT code, with a search for lower electronic states (147 atoms): 455 s on 16 vCPUs (AMD EPYC).", "HSE06-D3(BJ) single points on 4 structures in our DFT code, with a search for lower electronic states (147 atoms): 87 s on one H200.", "r²SCAN+rVV10 force constants by finite differences in our DFT code, 6 runs (145 to 147 atoms): 242 to 2,901 s each on 16 vCPUs (AMD EPYC, Intel Xeon).", "r²SCAN+rVV10 force constants by finite differences in our DFT code (2 atoms): 75 s on 8 vCPUs (Intel Xeon).", "HSE06-D3(BJ) single point in our DFT code, with a search for lower electronic states (147 atoms): 607 s on 16 vCPUs (AMD EPYC)."]}